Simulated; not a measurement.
{"material": "amorphous SiO₂/largely crystalline HfO₂ with an oxide layer of 75% Ce and 25% Al", "family": "dipole layers between amorphous silica and largely crystalline hafnia", "design": {"dopant": "Al", "codopant": "Ce", "share": 75}, "added_cations_1e14_per_cm2": {"Al": 1.81, "Ce": 5.44}, "method": "Learned potentials made this structure. NEP89 quenched the two films, and PET-MAD relaxed them, and then, with every mass set to 25 u, melted the middle of the stack at 5000 K, held it at 3200 K for 4.5 ps, cooled it to 1400 K in 9 ps and then to 100 K, and relaxed it. r²SCAN at 500 eV (PAW, Γ point, dipole correction) then relaxed it for up to 12 steps, towards 0.12 eV/Å. Atoms tagged 0 stayed where the potentials put them, and those tagged 2 moved as one body. The undoped stacks' and crystalline oxides' values were calculated beforehand in the DFT code, with the same PAW files. A threshold shift is the vacuum step of a blank, which is the same stack with a layer of HfO₂, less this stack's.", "check_against_measurements": "This method missed its check: for six elements, differences between mean shifts were 0.32 V off, where 0.25 was allowed and predicting no change gives 0.44. That supports a large change's direction, and not its size. The other quantities are unchecked. Measured with Al alone, in other stacks: +40 mV for each 10¹⁴/cm² (Suarez-Segovia et al., IEEE Electron Device Letters), and +0.12 V for 0.56 nm of its oxide (Zheng et al., IEEE Transactions on Electron Devices, 2022). No measured shift was compared for Ce.", "limits": "There is no silicon channel, gate metal or fixed charge, and the layer was put at the interface by hand. The potentials have no explicit long-range electrostatics. PET-MAD's energies favour large dipoles more than r²SCAN's do, so it probably exaggerates differences between layers. The slab's free faces can set its gap. The melt's height is fixed by an assumed volume for each oxide, which the added thickness mostly repeats.", "note": "This is one small glass. Its step scatters from glass to glass by 0.6 to 1.2 V, depending on the layer, so only the mean of many is a prediction. A state's shares are as the DFT code divides it among the atoms, and another division would give other shares.", "zero_of_the_shifts": "The blank only adds HfO₂ to HfO₂, which should shift nothing, yet its vacuum step lies 0.26 ± 0.05 V from that of the stack with no layer, for an unknown cause. So the zero of these shifts is unsure by about that much, and those from the blank were mostly more negative than the measured ones.", "threshold_shift_of_all_cells_V": {"mean": -0.369, "standard_error": 0.062, "cells": 121, "mean_from_the_stack_with_no_layer": -0.102}, "r2SCAN": {"vacuum_step_hafnia_less_silica_eV": -1.025, "slab_gap_eV": 0.769, "highest_filled_state_shares": {"Si": 0.0, "O": 0.93, "Hf": 0.04, "Ce": 0.01, "Al": 0.02}, "lowest_empty_state_shares": {"Si": 0.0, "O": 0.03, "Hf": 0.0, "Ce": 0.97, "Al": 0.0}, "threshold_shift_V": -0.483, "largest_force_left_eV_per_angstrom": 0.099, "dopants": {"Al": {"effective_coordination_number": 3.89, "oxygen_bond_angstrom": 1.76, "share_of_its_oxygens_on_Si": 0.43, "share_of_its_oxygens_on_Hf": 0.29}, "Ce": {"effective_coordination_number": 4.95, "oxygen_bond_angstrom": 2.232, "share_of_its_oxygens_on_Si": 0.35, "share_of_its_oxygens_on_Hf": 0.58}}, "Si_O_Si_bridges": 42, "oxygens_on_one_Si": 12, "O_O_bonds": 0}, "structure_from_the_learned_potentials": {"cell_angstrom": [10.5, 10.5, 29.0], "elements": "Si O O O O O O Si O Si O O Si O Si Si O O O O O O O Si O Si Si Si O Si O O Si O Si O O O Si Si O O O O O O Si Si O O O O O O Si Si O O O O O Si Si O O O O Si O Si O Si O Hf Hf O Hf Hf Hf O O Hf Hf O O Hf Hf O Hf O O O O O O O Hf O Hf Hf O O O Hf O O O O O O Hf O O Hf O O O Hf O O O Hf O O O Hf O Hf O O O O O O O Hf Hf O Hf Hf O O O O O O O Ce O O O O Ce Al Ce Ce O O Al O O O O O O Ce Ce", "tags": "00010101010100010110011010101001110000010110100111100011001011001011111012222121222122121121212221111221221122111111122222211221112121211221211111111111111111111111111", "positions_angstrom": [[4.192, 7.309, 6.225], [10.113, 2.678, 6.901], [5.676, 0.878, 5.103], [3.352, 9.549, 12.155], [7.445, 2.252, 6.609], [5.781, 0.442, 13.8], [2.158, 2.069, 6.38], [8.432, 8.146, 12.498], [2.629, 6.923, 5.998], [3.125, 2.747, 12.459], [1.363, 6.406, 8.326], [2.15, 7.776, 10.434], [7.486, 5.762, 8.56], [6.693, 7.176, 8.447], [5.198, 10.013, 5.922], [7.748, 2.131, 10.159], [8.448, 8.192, 6.359], [7.88, 5.456, 10.071], [9.852, 7.354, 12.452], [10.499, 6.681, 5.958], [5.989, 3.708, 5.235], [4.034, 3.334, 9.888], [10.138, 7.891, 9.589], [3.377, 1.341, 7.176], [8.546, 9.258, 11.309], [1.363, 6.176, 6.698], [1.154, 2.094, 14.969], [5.959, 2.256, 5.986], [1.285, 0.574, 15.498], [1.162, 3.162, 7.061], [6.44, 9.789, 6.944], [3.186, 4.302, 12.553], [0.926, 6.942, 9.783], [10.47, 10.448, 10.063], [8.837, 1.728, 7.206], [5.156, 6.067, 5.866], [8.263, 9.516, 8.762], [6.666, 4.734, 7.606], [5.213, 7.354, 9.063], [10.249, 5.81, 12.237], [4.788, 8.552, 5.319], [4.562, 2.04, 12.323], [5.048, 5.684, 9.503], [4.737, 2.256, 7.086], [6.818, 1.192, 11.214], [1.644, 3.34, 8.617], [6.424, 5.077, 6.012], [6.115, 1.584, 12.661], [8.996, 2.483, 11.134], [8.823, 4.958, 12.382], [9.586, 2.277, 18.318], [8.926, 6.031, 7.876], [8.643, 1.626, 8.814], [3.774, 10.405, 6.592], [5.389, 4.221, 10.157], [7.446, 5.5, 11.635], [4.245, 7.67, 7.823], [7.83, 5.786, 5.511], [4.744, 8.121, 10.402], [1.404, 4.589, 6.375], [2.62, 5.599, 15.179], [9.381, 9.275, 9.896], [8.938, 6.659, 6.366], [8.978, 0.225, 6.594], [1.051, 3.2, 16.15], [2.813, 1.052, 8.673], [0.484, 5.711, 10.778], [2.676, 2.481, 9.563], [2.17, 2.21, 11.136], [3.411, 8.092, 11.418], [7.261, 7.034, 12.139], [8.029, 9.513, 7.151], [6.059, 9.782, 18.135], [9.587, 1.556, 23.47], [4.339, 9.39, 22.369], [0.84, 7.95, 23.893], [6.088, 1.554, 23.471], [2.552, 5.812, 19.72], [9.587, 6.806, 23.469], [4.332, 9.649, 20.21], [2.589, 8.273, 22.076], [7.837, 9.392, 22.372], [2.588, 6.802, 23.466], [2.231, 7.08, 18.059], [0.834, 5.51, 23.836], [0.838, 4.139, 22.367], [9.787, 5.684, 19.75], [7.833, 5.512, 23.842], [4.316, 3.075, 18.387], [9.346, 7.338, 18.723], [7.839, 2.704, 23.896], [10.401, 2.439, 13.948], [6.088, 3.025, 22.081], [3.376, 7.044, 12.648], [7.839, 7.954, 23.897], [4.337, 7.951, 23.895], [7.836, 4.142, 22.37], [2.697, 4.566, 18.056], [7.889, 8.698, 18.378], [5.968, 0.488, 19.785], [7.735, 1.686, 19.921], [2.588, 3.022, 22.075], [4.336, 2.701, 23.895], [2.604, 0.492, 19.733], [7.833, 0.263, 23.845], [9.576, 0.303, 21.885], [4.418, 9.831, 15.842], [4.589, 6.557, 16.893], [0.84, 2.701, 23.894], [2.583, 0.298, 21.884], [0.753, 8.404, 18.582], [7.838, 9.644, 20.189], [4.341, 1.658, 19.983], [8.521, 3.023, 14.647], [0.903, 4.336, 20.16], [6.596, 3.194, 9.658], [0.789, 9.657, 20.259], [0.838, 9.389, 22.368], [9.586, 8.277, 22.081], [6.083, 0.302, 21.885], [0.834, 0.26, 23.838], [4.338, 4.14, 22.368], [2.584, 5.548, 21.883], [0.881, 1.676, 19.953], [7.96, 4.638, 20.062], [6.088, 6.803, 23.47], [6.082, 5.551, 21.883], [5.925, 5.704, 19.79], [0.876, 6.945, 20.129], [8.526, 0.929, 15.036], [4.338, 0.26, 23.84], [2.429, 2.062, 13.804], [6.089, 8.276, 22.081], [4.232, 4.371, 20.201], [9.575, 5.552, 21.884], [7.649, 3.063, 18.395], [9.616, 0.694, 19.767], [9.587, 3.027, 22.081], [2.588, 1.553, 23.468], [0.951, 3.093, 18.369], [4.337, 5.509, 23.839], [4.24, 6.891, 19.831], [6.011, 1.784, 18.062], [9.716, 9.914, 18.196], [6.039, 4.662, 11.648], [7.008, 2.71, 13.413], [7.623, 2.837, 16.392], [3.476, 10.258, 14.148], [6.05, 4.343, 18.383], [4.369, 3.509, 16.434], [6.628, 7.223, 18.781], [9.178, 4.877, 15.192], [6.57, 0.522, 16.051], [3.681, 5.102, 16.484], [0.374, 5.675, 15.925], [4.25, 8.239, 17.997], [0.301, 10.151, 13.188], [2.415, 9.635, 18.242], [2.612, 5.682, 13.415], [10.251, 4.863, 17.944], [8.305, 8.795, 13.931], [0.823, 5.493, 13.392], [0.199, 7.921, 16.337], [2.61, 1.921, 18.188], [7.829, 9.333, 16.435], [10.466, 1.077, 11.866], [9.807, 9.665, 15.274]]}, "structure_after_r2SCAN": {"cell_angstrom": [10.5, 10.5, 29.0], "elements": "Si O O O O O O Si O Si O O Si O Si Si O O O O O O O Si O Si Si Si O Si O O Si O Si O O O Si Si O O O O O O Si Si O O O O O O Si Si O O O O O Si Si O O O O Si O Si O Si O Hf Hf O Hf Hf Hf O O Hf Hf O O Hf Hf O Hf O O O O O O O Hf O Hf Hf O O O Hf O O O O O O Hf O O Hf O O O Hf O O O Hf O O O Hf O Hf O O O O O O O Hf Hf O Hf Hf O O O O O O O Ce O O O O Ce Al Ce Ce O O Al O O O O O O Ce Ce", "tags": "00010101010100010110011010101001110000010110100111100011001011001011111012222121222122121121212221111221221122111111122222211221112121211221211111111111111111111111111", "positions_angstrom": [[4.192, 7.309, 6.225], [10.113, 2.678, 6.901], [5.676, 0.878, 5.103], [3.321, 9.618, 12.029], [7.445, 2.252, 6.609], [5.701, 0.361, 13.602], [2.158, 2.069, 6.38], [8.46, 8.136, 12.425], [2.629, 6.923, 5.998], [3.235, 2.733, 12.323], [1.363, 6.406, 8.326], [2.122, 7.767, 10.417], [7.486, 5.762, 8.56], [6.693, 7.176, 8.447], [5.198, 10.013, 5.922], [7.774, 2.085, 10.158], [8.448, 8.192, 6.359], [7.901, 5.426, 10.053], [9.865, 7.308, 12.435], [10.499, 6.681, 5.958], [5.989, 3.708, 5.235], [4.049, 3.36, 9.785], [10.116, 7.849, 9.559], [3.377, 1.341, 7.176], [8.659, 9.278, 11.274], [1.363, 6.176, 6.698], [1.369, 2.031, 14.771], [5.959, 2.256, 5.986], [1.512, 0.506, 15.296], [1.162, 3.162, 7.061], [6.44, 9.789, 6.944], [3.236, 4.298, 12.377], [0.909, 6.92, 9.768], [10.538, 10.423, 9.917], [8.837, 1.728, 7.206], [5.156, 6.067, 5.866], [8.263, 9.516, 8.762], [6.666, 4.734, 7.606], [5.213, 7.354, 9.063], [10.257, 5.768, 12.193], [4.788, 8.552, 5.319], [4.679, 2.11, 12.061], [5.061, 5.694, 9.518], [4.737, 2.256, 7.086], [6.855, 1.059, 11.104], [1.644, 3.34, 8.617], [6.424, 5.077, 6.012], [6.127, 1.508, 12.508], [9.013, 2.374, 11.186], [8.827, 4.914, 12.351], [9.863, 2.04, 18.009], [8.926, 6.031, 7.876], [8.643, 1.626, 8.814], [3.774, 10.405, 6.592], [5.402, 4.217, 10.156], [7.451, 5.49, 11.606], [4.245, 7.67, 7.823], [7.83, 5.786, 5.511], [4.739, 8.147, 10.38], [1.404, 4.589, 6.375], [2.757, 5.473, 14.988], [9.427, 9.264, 9.831], [8.938, 6.659, 6.366], [8.978, 0.225, 6.594], [1.278, 3.113, 15.945], [2.813, 1.052, 8.673], [0.462, 5.669, 10.725], [2.702, 2.49, 9.524], [2.21, 2.192, 11.083], [3.394, 8.135, 11.354], [7.29, 7.042, 12.05], [8.029, 9.513, 7.151], [6.305, 9.582, 17.833], [9.857, 1.359, 23.143], [4.609, 9.192, 22.042], [1.11, 7.753, 23.566], [6.358, 1.357, 23.143], [2.814, 5.633, 19.413], [9.857, 6.608, 23.142], [4.595, 9.462, 19.884], [2.859, 8.076, 21.749], [8.107, 9.195, 22.045], [2.859, 6.605, 23.139], [2.447, 6.861, 17.727], [1.105, 5.312, 23.508], [1.108, 3.942, 22.04], [10.039, 5.521, 19.456], [8.103, 5.315, 23.515], [4.585, 2.891, 18.062], [9.622, 7.125, 18.324], [8.109, 2.507, 23.569], [10.629, 2.369, 13.74], [6.358, 2.828, 21.753], [3.382, 7.123, 12.619], [8.109, 7.756, 23.569], [4.608, 7.753, 23.568], [8.107, 3.945, 22.043], [2.948, 4.376, 17.762], [8.144, 8.505, 18.088], [6.224, 0.298, 19.464], [7.997, 1.485, 19.603], [2.858, 2.825, 21.748], [4.606, 2.504, 23.567], [2.877, 0.301, 19.418], [8.103, 0.066, 23.517], [9.846, 0.106, 21.558], [4.607, 9.632, 15.635], [4.851, 6.354, 16.573], [1.111, 2.504, 23.567], [2.854, 0.101, 21.557], [1.025, 8.225, 18.276], [8.129, 9.437, 19.866], [4.614, 1.478, 19.656], [8.68, 2.938, 14.356], [1.163, 4.165, 19.854], [6.623, 3.178, 9.711], [1.052, 9.478, 19.933], [1.109, 9.192, 22.041], [9.857, 8.08, 21.754], [6.353, 0.105, 21.557], [1.105, 0.063, 23.51], [4.608, 3.943, 22.04], [2.855, 5.351, 21.556], [1.155, 1.488, 19.667], [8.22, 4.437, 19.745], [6.358, 6.605, 23.142], [6.352, 5.354, 21.556], [6.185, 5.498, 19.468], [1.126, 6.773, 19.821], [8.717, 0.837, 14.673], [4.609, 0.062, 23.513], [2.673, 2.009, 13.69], [6.359, 8.078, 21.754], [4.499, 4.178, 19.866], [9.846, 5.355, 21.556], [7.945, 2.884, 18.114], [9.896, 0.491, 19.455], [9.858, 2.829, 21.754], [2.858, 1.356, 23.14], [1.21, 2.897, 18.117], [4.608, 5.311, 23.512], [4.504, 6.698, 19.502], [6.282, 1.591, 17.725], [10.0, 9.72, 17.869], [6.039, 4.682, 11.648], [7.026, 2.587, 13.312], [7.888, 2.67, 16.114], [3.469, 10.104, 14.084], [6.323, 4.142, 18.058], [4.589, 3.337, 16.108], [6.906, 7.022, 18.477], [9.364, 4.738, 15.017], [6.765, 0.38, 15.726], [3.893, 4.929, 16.202], [0.546, 5.565, 15.776], [4.529, 8.051, 17.685], [0.532, 9.997, 13.069], [2.684, 9.436, 17.927], [2.677, 5.662, 13.256], [10.427, 4.617, 17.704], [8.3, 8.809, 13.833], [0.892, 5.448, 13.285], [0.485, 7.833, 16.003], [2.874, 1.726, 17.876], [8.082, 9.287, 16.218], [10.566, 0.951, 11.764], [10.015, 9.564, 15.076]]}, "run_times": ["melt and quench of 2 cells with the learned potential PET-MAD, 64 runs (167 atoms): 2,063 to 5,557 s each on 4 vCPUs (AMD EPYC, Intel Xeon).", "r²SCAN relaxation, 128 runs (167 atoms): 404 to 10,695 s each on 16 vCPUs (AMD EPYC, Intel Xeon).", "HSE06 single point, 3 runs (167 atoms): 471 to 1,102 s each on 16 vCPUs (AMD EPYC, Intel Xeon)."]}